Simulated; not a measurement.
{"formula": "YAgAuSi2", "space_group": "I-4m2", "property": "relaxed structure and formation energy", "method": {"name": "r²SCAN", "program": "our DFT code", "known_error": "On alloys and other crystals with few anions or none in our tests, it missed measured formation enthalpies by 0.05 eV per atom and volumes by 1.5% on average. Its competing phases and elements may have used any of our builds. Put on one zero, their energies agreed within 0.13 meV per atom in nine of ten, but about one magnetic run in fifty ended in another state."}, "notes": ["A learned potential took the relaxation's first steps, and DFT finished it. No distortion of lower symmetry was looked for, except any that an order of spins or orbitals brings, so the crystal may be unstable against one.", "The values with spin–orbit coupling rest on a further run, with no atom moved. All the others leave it out. In our tests on six compounds, our DFT code and VASP differed by 0.01 eV per atom on average in the coupling's effect on the formation energy.", "The hull is built from a list of measured and predicted phases of these elements, in the same method. Most of those were relaxed by a learned potential and then loosely by DFT, which in a few left the potential's cell as it was.", "In our tests the cohesive energies of 22 transition metals missed by 0.4 eV per atom on average, and a compound carries its elements' errors in proportion.", "The states at the Fermi level are averaged over about 0.1 eV.", "The formation energy is relative to hcp Y (ferromagnetic in r²SCAN, unlike the real metal; the moments lower that metal by about 40 meV per Y atom), fcc Ag, fcc Au and diamond Si.", "Our list of phases has no other structure of this formula, so none was compared."], "structure": {"cell": {"a": 4.177, "c": 10.484}, "sites": [["Y", "2a", 0, 0, 0], ["Ag", "2c", 0, 0.5, 0.25], ["Au", "2d", 0, 0.5, 0.75], ["Si", "4e", 0, 0, 0.3911]], "relaxed_in": "r²SCAN", "before_relaxation": {"source": "a calculated one from the Open Quantum Materials Database", "space_group": "I-4m2", "cell": {"a": 4.192, "c": 10.518}, "sites": [["Y", "2a", 0, 0, 0], ["Ag", "2c", 0, 0.5, 0.25], ["Au", "2d", 0, 0.5, 0.75], ["Si", "4e", 0, 0, 0.3913]]}}, "values": {"formation_energy_eV_per_atom": -0.524, "energy_above_hull_meV_per_atom": 31, "cohesive_energy_eV_per_atom": 4.47, "band_gap_eV": 0.0, "states_at_fermi_level_per_eV_per_atom": 0.2, "unenhanced_sommerfeld_coefficient_mJ_per_K2_per_mol_of_atoms": 0.46, "density_g_per_cm3": 8.17, "volume_Å3_per_atom": 18.29, "magnetic_order": "none", "formation_energy_with_spin_orbit_eV_per_atom": -0.537, "band_gap_with_spin_orbit_eV": 0.0, "states_at_fermi_level_with_spin_orbit_per_eV_per_atom": 0.2, "dimensions_of_bonding": 3, "is_polar": false, "nearest_neighbours_Å": {"Si–Si": 2.28, "Ag–Si": 2.56, "Au–Si": 2.56, "Y–Si": 3.17}, "neighbours": {"Y": "8 Si at 3.17 Å, 4 Ag at 3.35 Å and 4 Au at 3.35 Å", "Ag": "4 Si at 2.56 Å, 4 Au at 2.95 Å and 4 Y at 3.35 Å", "Au": "4 Si at 2.56 Å, 4 Ag at 2.95 Å and 4 Y at 3.35 Å", "Si": "1 Si at 2.28 Å, 2 Ag at 2.56 Å, 2 Au at 2.56 Å and 4 Y at 3.17 Å"}, "lowest_mixture_of_other_formulas": [{"formula": "Y3Au4Si4", "space_group": "Immm", "share_of_atoms": 0.367, "formation_energy_eV_per_atom": -0.793, "structure_is_from": "OQMD"}, {"formula": "Y3Au2Si4", "space_group": "C2/m", "share_of_atoms": 0.3, "formation_energy_eV_per_atom": -0.88, "structure_is_from": "OQMD"}, {"formula": "Ag", "share_of_atoms": 0.2}, {"formula": "Si", "share_of_atoms": 0.133}], "energy_above_that_mixture_meV_per_atom": 31}, "notes_on_the_results": {"notes": ["No lower state came from starting with parallel spins."]}, "run_times": {"relaxation_and_ground_state": ["The learned potential PET-MAD, first guess at the structure, which DFT may not use (5 atoms): 17 s on 4 vCPUs (AMD EPYC).", "Our DFT code, r²SCAN single point, 5 runs (5 atoms): from 7 s (128 k-points, spin-polarised) to 12 s (972 k-points) on 4 vCPUs (AMD EPYC), summing to 46 s.", "Our DFT code, r²SCAN relaxation, 2 runs (5 atoms): 12 s (400 k-points, 5 steps) and 18 s (972 k-points, 4 steps) on 4 vCPUs (AMD EPYC).", "Our DFT code, r²SCAN single point with band energies (5 atoms, 512 k-points, bands at 210 k-points): 17 s on 4 vCPUs (AMD EPYC).", "Our DFT code, r²SCAN single point with density of states (5 atoms, 243 k-points, 1,944-point k-mesh for the density of states): 15 s on 4 vCPUs (AMD EPYC).", "Our DFT code, r²SCAN+SOC single point with density of states (5 atoms, 243 k-points, 1,944-point k-mesh for the density of states): 14 s on 16 vCPUs (AMD EPYC).", "Together these used 12 vCPU-minutes."]}}